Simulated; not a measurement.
{"material": "amorphous In₂O₃", "defect": "Mg in place of In", "method": "These results are calculated by density functional theory, in the hybrid HSE06 unless a key names another functional. The film is modelled by 6 periodic cells, with no surface, which were chosen from 8 for a low energy and a wide gap. First the learned potential PET-MAD-S 1.6 quenched them from the melt at about 60 K/ps, with springs to keep hot anions from pairing. r²SCAN then aged each by keeping whichever of over 100 local disturbances lowered it, and r²SCAN+rVV10 relaxed it to zero stress. Plain r²SCAN then relaxed its atoms once more. Each site is a random In atom of a cell. The film only relaxes about the defect, and isn't melted or annealed with it, so an impurity that was there during growth may be bonded otherwise. Our plane-wave PAW DFT code relaxed each charge at fixed volume and spin, first in r²SCAN (500 eV) from distorted starts and from the neighbouring charges' structures, and then in HSE06 (450 eV) from the best of those, at the k-point (¼, ¼, ¼), with Γ too for the band edges. Spin–orbit coupling and zero-point motion are left out. Charged cells have Kumagai and Oba's correction, and vertical levels that of Gake et al., both in our own code, with the film's dielectric constants from perturbation theory in r²SCAN, at Γ in one to three of its cells.", "known_error": "In our tests, mostly on vacancies, H and main-group guests in oxides and nitrides, a site's thermodynamic level in HSE06 moved by 0.05 eV in VASP at the same structures (root mean square), by 0.2 in a cell four times as large, and by 0.2 with 60% more starts, which moved a mean of six sites by 0.1. Most hardly moved, and a few by 1 eV or more. Those starts moved HSE06's vertical levels by 0.4 eV, and formation energies in both HSE06 and r²SCAN by 0.2, apart from two sites in Si₃N₄. Where we compared them, HSE06's gaps of such cells lay from about 1.5 eV under measured ones (SiO₂ and AlN) to about 1 over (Nb₂O₅), so whether a level near an edge is in a real film's gap isn't settled.", "check_against_measurements": "In HSE06, eleven vertical levels in amorphous oxides were 0.9 eV from measured absorption, photoemission and detrapping energies (root mean square), which misses our bar of 0.6, though an absorption also has the attraction that these leave out. The error in a change was 1.2 eV, against 2.1 for predicting none. HSE06's thermodynamic levels in two silicate glasses failed against redox potentials in melts: under 80% of pairs were in order, and changes were worse than predicting none. A melt compensates each charge and these cells don't, and the errors follow the defect's charge, by about 1 eV for each unit.", "definitions": "A level is the Fermi level at which two relaxed charges are equal in energy, whatever barrier lies between them. A vertical level keeps the atoms of its first charge, and has no attraction between electron and hole. Each method's edges are its own highest filled and lowest empty levels of the same cell with nothing added. They can be tail states, and they and the film's own traps can lie on the miscoordinated atoms that a fast quench leaves. U is the level at which a charge gains an electron less that at which it loses one. It is given only at sites where every carrier is on or beside the defect, and the spin on the Mg changes in both steps with no bond between anions made or broken, so its mean needn't be the difference of the mean levels. A carrier counts as spread if under about half of it lies in a sphere of 15 atoms' volume. So small a cell can't hold a shallow, hydrogen-like state. A state with no unpaired electron is spin-restricted. Each method has its own state of each charge, which is the lowest that it found, except that one with a spread carrier has to be 0.7 eV lower to count, and one with a carrier trapped elsewhere 0.5 eV. Charges that weren't tried can be lower, as the film itself can trap further carriers. A bond is any contact within 0.45 Å of the covalent radii's sum that no third atom bridges at over 80°. Formation energies have the Fermi level at the method's own valence edge, and exchange atoms with hcp Mg and tetragonal In. They leave out what the glass itself gained, where undoing the defect shows a gain. If the Mg held all the change, its formal valence would be the charge plus 3. An atom's spin or share is that in its Voronoi cell.", "charges_tried": ["0", "−1"], "site": "1 of 6", "place_angstrom": [3.9, 9.38, 10.35], "bonds_of_the_In_that_was_there_in_r2scan": "O at 2.07, O at 2.08, O at 2.09, O at 2.13, O at 2.17 Å", "the_host_cells_atoms_by_number_of_bonds_in_r2scan": {"In": {"5": 13, "6": 28, "7": 1}, "O": {"3": 12, "4": 51}}, "structure_before_relaxing_made_from_the_r2scan_host": {"lattice_angstrom": [[11.032, 0.12, -0.12], [0.121, 11.403, -0.137], [-0.122, -0.139, 10.785]], "positions_angstrom": {"In1": [1.84, 6.7, 9.29], "In2": [9.65, 4.87, 6.31], "In3": [7.88, 2.33, 7.94], "In4": [6.54, 10.0, 7.52], "In5": [6.27, 4.1, 5.9], "In6": [9.14, 10.82, 5.7], "In7": [10.49, 5.0, 2.98], "In8": [1.48, 9.78, 8.03], "In9": [4.71, 3.44, 9.56], "In10": [9.07, 2.32, 4.21], "In11": [7.63, 8.54, 10.56], "In12": [1.3, 7.07, 5.53], "In13": [7.4, 5.58, 8.67], "In14": [5.98, 8.79, 2.44], "In15": [9.4, 11.39, 9.0], "In16": [10.43, 6.89, 0.0], "In17": [6.09, 0.4, -0.04], "In18": [8.51, 10.86, 2.52], "In19": [4.2, 5.75, 4.13], "In20": [5.63, 0.68, 4.68], "In21": [3.38, 11.33, 2.55], "In22": [8.11, 2.72, 0.98], "In23": [0.84, 10.87, 4.02], "In24": [10.73, 3.53, 9.24], "In25": [0.56, 1.65, 6.93], "In26": [2.47, 4.25, 6.71], "In27": [9.64, 7.98, 3.02], "In28": [0.61, 9.61, 0.47], "In29": [5.18, 3.11, 2.17], "In30": [4.46, 6.92, 7.6], "In31": [0.08, 1.75, 1.26], "In32": [7.37, 5.61, 2.56], "In33": [3.83, 9.44, 5.34], "In34": [2.07, 2.82, 3.87], "In35": [2.38, 7.63, 2.38], "In36": [2.73, 0.99, 10.05], "In37": [7.23, 7.51, 5.22], "In38": [3.84, 1.33, 7.13], "In39": [9.63, 8.28, 7.76], "In40": [2.28, 4.39, 0.65], "In41": [5.04, 6.34, 0.45], "O42": [11.32, 8.32, 9.04], "O43": [1.25, 2.34, 10.48], "O44": [8.19, 3.18, 5.94], "O45": [7.68, 1.35, 9.94], "O46": [2.03, 0.44, 7.96], "O47": [2.35, 4.81, 4.66], "O48": [10.49, 6.82, 6.45], "O49": [4.59, 5.3, 6.25], "O50": [3.22, 8.25, 8.75], "O51": [1.77, 9.74, 2.3], "O52": [2.76, 11.08, 4.61], "O53": [3.21, 3.07, 8.21], "O54": [5.43, 2.2, 6.05], "O55": [7.74, 0.29, 7.35], "O56": [4.25, 8.27, 1.21], "O57": [9.4, 1.28, 2.34], "O58": [3.17, 7.62, 4.33], "O59": [4.07, -0.02, 0.77], "O60": [2.27, 2.23, 5.83], "O61": [5.77, 9.8, 9.49], "O62": [5.76, 6.7, 9.25], "O63": [0.51, 6.91, 3.53], "O64": [2.31, 6.27, 7.27], "O65": [6.32, 3.76, 8.32], "O66": [4.71, 1.2, 9.24], "O67": [3.56, 5.47, -0.8], "O68": [9.75, 8.83, 0.98], "O69": [7.11, 10.25, 1.09], "O70": [8.75, 7.01, 9.4], "O71": [9.45, 6.16, 1.63], "O72": [8.15, 9.0, 6.35], "O73": [1.39, 7.55, 0.58], "O74": [6.29, 4.51, 0.84], "O75": [9.89, 3.36, 0.29], "O76": [3.86, 2.96, 0.55], "O77": [7.71, 0.51, 4.41], "O78": [5.44, 8.33, 6.4], "O79": [8.49, 3.82, 2.78], "O80": [10.48, 10.32, 7.35], "O81": [6.51, 1.6, 1.68], "O82": [0.45, 3.77, 7.38], "O83": [7.8, 9.0, 3.48], "O84": [1.85, 9.01, 6.16], "O85": [5.81, 4.33, 3.77], "O86": [10.61, 3.81, 4.65], "O87": [10.48, 0.92, 5.24], "O88": [7.49, 5.86, 6.55], "O89": [0.61, 5.17, 10.15], "O90": [10.02, 1.73, 8.23], "O91": [4.06, 1.83, 3.42], "O92": [5.01, 10.98, 6.34], "O93": [8.71, 6.36, 4.12], "O94": [8.34, 9.6, 8.96], "O95": [6.86, 7.3, 1.11], "O96": [2.03, 10.34, 10.03], "O97": [5.9, 6.99, 3.65], "O98": [10.11, 9.96, 3.85], "O99": [1.35, 1.07, 2.79], "O100": [1.04, 3.75, 2.24], "O101": [5.05, 10.3, 3.54], "O102": [3.52, 5.69, 2.01], "O103": [8.98, 4.29, 8.34], "O104": [10.66, 11.5, -0.05], "Mg105": [3.9, 9.38, 10.35]}}, "gap_in_hse06_ev": 2.2, "gap_in_r2scan_ev": 1.18, "levels": [{"charges": "0/−1", "above_valence_edge_in_hse06_ev": 0.63, "below_conduction_edge_in_hse06_ev": 1.57, "above_valence_edge_in_r2scan_ev": 0.03, "notes_on_hse06": ["Here the spin changes on the atoms beside the Mg, and hardly on the Mg itself."]}], "vertical_levels": [{"from_charge": "0", "to_charge": "−1", "above_valence_edge_in_hse06_ev": 2.12, "below_conduction_edge_in_hse06_ev": 0.07}], "states_in_hse06": [{"charge": "0", "unpaired_electrons": 1, "carriers": "on or beside the defect", "lowest_of_the_charges_tried_at_fermi_levels": "below 0.63 eV", "formation_energy_in_r2scan_ev": -0.49, "bonds_of_the_added_Mg": "O at 1.97, O at 1.99, O at 2.01, O at 2.05, O at 2.14 Å", "atoms_with_most_spin": [{"atom": "O59", "spin": 0.49, "from_the_added_atom_angstrom": 2.1, "bonds": "In at 2.10, Mg at 2.14, In at 2.25, In at 2.37 Å"}, {"atom": "O96", "spin": 0.44, "from_the_added_atom_angstrom": 2.0, "bonds": "Mg at 2.05, In at 2.20, In at 2.23, In at 2.32 Å"}], "other_minima": [{"uncorrected_energy_over_this_in_hse06_ev": -0.32, "unpaired_electrons": 1, "carriers": "some trapped elsewhere in the film"}, {"uncorrected_energy_over_this_in_hse06_ev": 0.06, "unpaired_electrons": 1}, {"uncorrected_energy_over_this_in_hse06_ev": 0.34, "unpaired_electrons": 1}], "unpaired_electrons_tried_in_either_method": [1], "starts": {"HSE06": 4, "r²SCAN": 10}, "largest_force_ev_per_angstrom": 0.036, "relaxed_positions_of_atoms_that_moved_over_0.15_angstrom": {"O42": [11.41, 8.45, 9.06], "O59": [3.95, -0.1, 0.72], "O96": [2.26, 10.37, 10.19], "O104": [10.8, 11.49, -0.12]}}, {"charge": "−1", "unpaired_electrons": 0, "lowest_of_the_charges_tried_at_fermi_levels": "above 0.63 eV", "formation_energy_in_r2scan_ev": -0.46, "correction_included_in_hse06_ev": 0.25, "bonds_of_the_added_Mg": "O at 1.99, O at 2.02, O at 2.04, O at 2.06, O at 2.12 Å", "unpaired_electrons_tried_in_either_method": [0], "starts": {"HSE06": 2, "r²SCAN": 7}, "largest_force_ev_per_angstrom": 0.013}]}